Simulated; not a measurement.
{"film": "amorphous Ga–Zn oxide (Ga:Zn = 2:1)", "defect": "one H in an oxygen vacancy", "method": "Plane-wave PAW DFT in VASP 6.6.1, with the potentials In_d, Ga_d_GW, Zn, O and H, at 450 eV, in a periodic amorphous cell of about 72 metal atoms, made self-consistent at the one k-point (¼, ¼, ¼). Each run begins with a rough one in PBEsol, which in a charged cell gives a BRMIX warning, as it starts from neutral atoms. Every run is a single point at a structure that r²SCAN relaxed in our DFT code, in a cell that a learned potential had quenched. A defect's structure is a minimum from a search about one site. It needn't be the lowest there, nor its charge the stable one. The cell has one defect for about 100 O, and a uniform background cancels any charge. Its O are matched to the perfect film's by the least movement, which also names any vacant site, and a distance from the defect is from the nearest of that site and its H. r²SCAN and LAK are meta-GGAs, and HSE06 is a screened hybrid. A shift is a core electron's binding energy, as XPS sees it, less its element's mean in the perfect cell. An initial-state shift has no hole, and is that of the depth of r²SCAN's 1s level, for the metals too. A shift with the hole comes from the cost in total energy of taking an electron from one atom's O 1s, In 3d, Ga 2p or Zn 2p shell and out of the cell, while the valence electrons relax, without spin, and the atoms and the other core electrons are held. That cost less the 1s level's depth is set against its mean over eight O, or two atoms of that metal, drawn at random from the perfect cell, and the difference is added to the initial-state shift. A defect's cell is aligned with the perfect one on the levels of the half of the atoms that lie furthest from the defect. The atoms described are any hydroxyl's O, the nearest metal to any H on metal and, where electrons are trapped, the nearby metal or pair of metals whose spheres gain most s electrons in r²SCAN. Beside an H, those must also match the metals that hold the electrons in our DFT code. If that leaves no O or no metal, the most changed one is added, which is that within 4 Å whose 1s level the defect moves most, up or down. In, Ga and Zn count as bonded to O within 2.65, 2.35 and 2.5 Å, and to H within 2.45, 2.2 and 2.25, and H to O within 1.3.", "film's_making": "The film is modelled by 8 cubic, periodic and stoichiometric cells of 168 atoms, with no surface and no hydrogen of their own. A learned potential cooled each from a melt, at 10 K/ps from 1,900 to 700 K, at no pressure. r²SCAN relaxed the cells to zero pressure, though a cube keeps a shear stress of about 1 GPa, and aged them: it put a vacancy (neutral, and +2) or a proton at each O, or a hydride beside each metal atom, relaxed, undid that and relaxed again, and kept any form that was over 0.04 eV lower with no O–O or metal–metal bond. A wider search can still find lower ones. A sputtered or ALD film isn't made so, and its structure may differ.", "known_errors": "An initial-state shift can have the wrong sign beside a defect: in our first 450 or so defects, r²SCAN's hole added 0.4 to 1.0 eV at a hydroxyl, and took 0.3 to 1.0 eV from a metal with trapped electrons, 0.2 ± 0.1 from a hydride's metal and 0.1 ± 0.2 from an O beside a vacancy. Beside a charged defect that was alone, with no free carriers, the shifts would be roughly 0.2 eV higher for each positive charge and lower for each negative one, which can be 100% of them, and that isn't added. The few drawn atoms leave the zero of the shifts with a hole unsure by about 0.04 eV, or 8% of a shift of 0.5 eV. In five defects' cells, a cutoff of 600 eV or four k-points moved r²SCAN's shifts by at most 0.01 eV, or 2% of their mean size. Between gases, such shifts were within about 5% of those of PySCF with all electrons, though each metal had only two or three gases. No larger cell was tried, and no second code has repeated a film.", "lab_check": "Against hydroxyls' measured O 1s shifts in eight crystalline hydroxides and oxyhydroxides, r²SCAN's were 14% (0.16 eV) off on average, mostly too small, which passes our bar of 25%. LAK's and HSE06's were 12% off. In amorphous InGaZnO₄, ZnGa₂O₄ and ZnAl₂O₄, seven separations of O 1s from a metal's line, less the same in that metal's own oxide, were 92% (0.23 eV) off in r²SCAN, which misses that bar, though the sources themselves scatter by 0.1 to 0.3 eV. The shifts of metal–metal bonds in GaSe and InSe had the right sign and were 33% too small, but are too few for a test. No shift at a vacancy or a hydride was checked.", "series": "XPS shifts: single H atoms in oxygen vacancies in amorphous Ga–Zn oxide (Ga:Zn = 2:1)", "cell": {"name": "cell 2, site 156", "atoms_with_no_defect": "Ga48 Zn24 O96", "side_Å": 12.77, "film's_density_g/cm³": 5.08}, "charge": "−1", "hydrogen_is": "H on metal", "metals_about_the_vacant_site_in_the_perfect_film": "Ga3", "atoms_within_4_Å_of_the_defect_or_described_below,_by_their_numbers_in_this_cell,_xyz_in_Å": "the vacant site: 0.12 -0.15 -0.43; H 167: 0.00 0.00 0.00; Ga 5: 1.09 -0.67 1.09; Ga 37: -1.77 -0.62 -0.50; O 152: -0.60 -2.07 -1.18; Ga 38: 1.02 -1.59 -1.98; O 150: 2.31 -0.51 -1.15; O 139: -0.23 -1.29 2.24; O 96: -2.46 0.51 0.85; O 125: 2.10 0.68 1.88; O 147: -2.32 0.22 -2.07; Ga 44: -1.41 1.59 2.09; O 76: 1.36 2.21 -2.03; Zn 56: 0.21 3.09 -0.59; O 130: 2.24 -2.07 0.93; Ga 12: 0.92 2.10 2.33; O 80: 0.96 -0.67 -3.56; Ga 16: 2.79 1.03 -1.99; O 131: -1.66 2.86 -0.92; O 100: -2.59 -2.26 0.40; Ga 39: -1.55 -2.51 1.98; O 99: 1.61 3.13 0.78; Ga 26: -2.17 2.04 -2.50; Ga 2: -1.41 -3.72 -0.60; Zn 70: 3.80 -1.20 0.21; O 122: 2.08 -3.14 -2.12", "about_this_form": ["Its H is bonded as at charge +1, and metals nearby trap the two further electrons. Except in Ga-rich films with no In, such forms nearly always lie over their site's form at +1 in HSE06, even with the Fermi level at the conduction edge."], "atoms": [{"line": "O 1s of atom 152", "is": "the most changed O within 4 Å", "neighbours_(and_how_many_O_each_metal_has)": "Ga at 1.86 Å (4 O), Ga at 1.93 Å (5 O), Ga at 1.99 Å (4 O)", "from_the_defect_Å": 2.18, "in_the_perfect_film": "Ga at 1.85 Å (5 O), Ga at 1.94 Å (5 O), Ga at 1.97 Å (5 O)", "moved_from_there_Å": 0.37, "initial-state_shift_in_r²SCAN_eV": 0.7, "of_which_the_change_from_the_perfect_film_eV": 0.83, "shift_with_the_hole_eV": {"r²SCAN": 0.58, "LAK": 0.62, "HSE06": 0.64}}, {"line": "Ga 2p of atom 5", "is": "the nearest metal to an H on metal", "neighbours": "O at 1.82, 1.86 and 1.86 Å; H at 1.68 Å; nearest metal Zn at 2.91 Å", "from_the_defect_Å": 1.68, "in_the_perfect_film": "O at 1.81, 1.84, 1.86 and 1.88 Å; nearest metal Zn at 2.99 Å", "moved_from_there_Å": 0.03, "initial-state_shift_in_r²SCAN_eV": 0.13, "of_which_the_change_from_the_perfect_film_eV": 0.33, "shift_with_the_hole_eV": {"r²SCAN": -0.14, "LAK": -0.11, "HSE06": -0.15}}, {"line": "Ga 2p of atom 12", "is": "a metal with a share of the trapped electrons", "neighbours": "O at 1.88, 1.90 and 1.99 Å; nearest metal Ga at 2.40 Å", "from_the_defect_Å": 3.27, "in_the_perfect_film": "O at 1.82, 1.82, 1.85 and 1.93 Å; nearest metal Zn at 2.81 Å", "moved_from_there_Å": 0.3, "s_electrons_gained_in_r²SCAN": 0.12, "initial-state_shift_in_r²SCAN_eV": -0.17, "of_which_the_change_from_the_perfect_film_eV": -0.24, "shift_with_the_hole_eV": {"r²SCAN": -0.61, "LAK": -0.61, "HSE06": -0.66}}, {"line": "Ga 2p of atom 44", "is": "a metal with a share of the trapped electrons", "neighbours": "O at 1.88, 1.90 and 1.95 Å; nearest metal Ga at 2.40 Å", "from_the_defect_Å": 2.98, "in_the_perfect_film": "O at 1.79, 1.85, 1.87 and 1.89 Å; nearest metal Ga at 2.94 Å", "moved_from_there_Å": 0.67, "s_electrons_gained_in_r²SCAN": 0.08, "initial-state_shift_in_r²SCAN_eV": -0.13, "of_which_the_change_from_the_perfect_film_eV": -0.15, "shift_with_the_hole_eV": {"r²SCAN": -0.58, "LAK": -0.6, "HSE06": -0.61}}], "other_atoms_within_4_Å": {"columns": "the atom (and its neighbours), its distance from the defect in Å, its initial-state shift in r²SCAN, and the change in that from the perfect film, in eV", "rows": ["Ga 37 (4 O and 1 H, was 5 O) 1.94 0.84 0.54", "Ga 38 (4 O, was 5 O) 2.30 0.44 0.46", "O 150 (Ga2Zn) 2.34 0.14 0.46", "O 139 (Ga2Zn) 2.60 0.01 -0.08", "O 96 (Ga3) 2.65 0.14 -0.13", "O 125 (Ga3) 2.90 0.01 -0.42", "O 147 (Ga2Zn) 2.96 0.21 0.21", "O 76 (Ga2Zn) 3.11 0.26 0.09", "Zn 56 (4 O, was 5 O) 3.15 0.20 0.37", "O 130 (GaZn2) 3.17 -0.57 0.04", "O 80 (Ga3) 3.28 0.08 0.31", "Ga 16 (4 O) 3.31 -0.10 0.15", "O 131 (Ga2Zn) 3.43 -0.03 -0.08", "O 100 (Ga4) 3.46 0.83 0.34", "Ga 39 (4 O) 3.55 0.65 0.08", "O 99 (Ga2Zn2) 3.61 0.17 0.31", "Ga 26 (4 O) 3.78 -0.14 0.06", "Ga 2 (5 O) 3.89 0.24 0.29", "Zn 70 (4 O) 3.89 0.04 0.13", "O 122 (Ga3) 3.96 0.94 0.52"]}, "initial-state_shifts_in_r²SCAN_of_the_cell's_95_O": {"mean_change_from_the_perfect_film_of_the_13_within_4_Å_eV": 0.19, "greatest_eV": {"here": 0.94, "at_the_same_sites_in_the_perfect_film": 0.93}, "number_over_+0.8_eV": {"here": 4, "at_the_same_sites_in_the_perfect_film": 3}}, "rough_addition_to_the_shifts_beside_the_defect_if_it_were_alone,_with_no_background_or_free_carriers,_as_a_point_charge_in_the_film's_calculated_static_permittivity_eV": -0.26, "mean_seconds_for_one_hole_on_16_vCPUs,_with_the_last_two_starting_from_r²SCAN's_orbitals": {"the start in PBEsol": 288, "r²SCAN": 384, "LAK": 388, "HSE06": 2861}, "run_times": ["r²SCAN ground state, with core levels and field gradients, in VASP, 2 runs (168 atoms): 451 to 690 s each on 16 vCPUs (AMD EPYC, Intel Xeon).", "single points with a core hole in r²SCAN, then LAK, then HSE06, in VASP, 4 runs (168 atoms): 2,229 to 5,683 s each on 16 vCPUs (Intel Xeon).", "LAK ground state, with core levels and field gradients, in VASP (168 atoms): 666 s on 16 vCPUs (AMD EPYC).", "HSE06 ground state, with core levels and field gradients, in VASP (168 atoms): 2,657 s on 16 vCPUs (Intel Xeon)."]}